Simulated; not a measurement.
{"formula": "CaNiP4O12", "space_group": "C2/c", "property": "orbital make-up of the electronic states", "method": {"name": "r²SCAN+U (U = 2.4 eV on Ni), with Löwdin's projections of the states", "program": "our DFT code", "known_error": "In our tests on eleven compounds of Cr to Ni, VASP's U, which acts on other orbitals than our DFT code's, gave the d states 1 to 9 points more of the valence edge, in one made the lowest empty state another band's, and moved the d states' centre up by up to 0.4 eV and the anion's p down by up to 0.6 in the five where those were compared, while another choice of orbitals often changes a share by 10 to 60% of itself."}, "notes": ["Our DFT code projects the states on free atoms' orbitals, made orthogonal by Löwdin's method, and our own script averages over energy, so counts and shares are approximate.", "A shell's centre is the mean energy of the middle 80% of its filled states, over all its element's atoms, and its marks are the means around their 10% and 90% points. Its count includes its share of the bonds, so a formally empty shell has one too.", "Energies are from the valence-band top, and states are counted down to −12 eV. A shell may have gaps between its marks, so its centre is a mean and needn't be a level. Weight in a distant band can pull a mark far out, and the centre too.", "The U lowers the filled states of the shell that it acts on and raises the empty ones, so these figures depend on its size.", "The shares of the highest filled and the lowest empty state are means over any states that are degenerate with them. Those within 0.3 eV can differ, since a flatter band nearby can outweigh that state.", "The rest of the states lies in shells that aren't named, such as most elements' outer s, or in no orbital, as between the atoms. Most metals' empty p shells aren't projected on, so their neighbours' counts and shares take in part of that weight.", "The empty d shell of Ca is projected on for the shares, and not for the counts.", "The d shell of Ca is wide enough to take in part of the neighbours' states, so its weight in the filled states can be too high.", "The remaining notes are on the crystal's structure and ground state.", "In our tests on oxides of divalent Mn or Ni, the gap in r²SCAN with a U was mostly too narrow, by up to 1.8 eV.", "r²SCAN+U can choose the wrong magnetic order, or give one to a crystal that really has none."], "caution": "Some of these results are doubtful; see the notes after them.", "structure": {"cell": {"a": 12.15, "b": 8.711, "c": 9.785, "beta": 118.21}, "sites": [["Ca", "4e", 0, 0.5509, 0.25], ["Ni", "4c", 0.25, 0.25, 0], ["P", "8f", 0.0024, 0.2195, 0.4704], ["P", "8f", 0.1919, 0.0017, 0.6975], ["O", "8f", 0.0393, 0.3609, 0.4209], ["O", "8f", 0.0583, 0.2346, 0.9266], ["O", "8f", 0.0863, 0.1188, 0.1789], ["O", "8f", 0.1227, 0.1121, 0.5512], ["O", "8f", 0.2119, 0.4163, 0.8289], ["O", "8f", 0.2356, 0.0849, 0.845]], "relaxed_in": "r²SCAN+U (U = 2.4 eV on Ni)", "starting_structure": "a calculated one from the Materials Project"}, "values": {"filled_shells": {"Ni 3d": {"electrons_per_atom": 8.2, "centre_eV": -1.84, "lower_mark_eV": -4.6, "upper_mark_eV": -0.3}, "P 3p": {"electrons_per_atom": 1.1, "centre_eV": -5.76, "lower_mark_eV": -10.0, "upper_mark_eV": -1.8}, "O 2p": {"electrons_per_atom": 5.1, "centre_eV": -2.94, "lower_mark_eV": -7.2, "upper_mark_eV": -0.5}}, "shares_within_0.3_eV_of_the_valence_band_top_percent": {"O 2p": 68, "Ni 3d": 28, "P 3p": 1, "the rest": 2}, "shares_within_0.3_eV_of_the_conduction_band_bottom_percent": {"Ni 3d": 87, "O 2p": 7, "P 3p": 2, "the rest": 5}, "shares_of_the_highest_filled_state_percent": {"O 2p": 65, "Ni 3d": 32, "P 3p": 1, "the rest": 2}, "shares_of_the_lowest_empty_state_percent": {"Ni 3d": 87, "O 2p": 7, "P 3p": 2, "the rest": 4}}, "ground_state": {"method": "r²SCAN+U", "program": "our DFT code", "energy_above_hull_meV_per_atom": 2, "magnetic_order": "antiferromagnetic"}, "notes_on_the_results": {"notes": ["What a shell has below the lowest energy that is counted, as in the 2s bands of N, O and F, is left out, so its count can be short. That limit may run through a band here, so the marks and centres of P 3p may depend on it."]}, "run_times": {"this_property": ["Our DFT code, r²SCAN+U single point with density of states, 2 runs (36 atoms, 4×4×4 k-mesh, 9×9×9 k-mesh for the density of states, spin-polarised): 7.7 to 14 min each on 16 vCPUs.", "Of these, the runs added for the analysis of the shells (methods run: r²SCAN+U) used 3.8 vCPU-hours.", "Of these, the runs added for the analysis of the band edges (methods run: r²SCAN+U) used 2.1 vCPU-hours.", "A calculation may also rest on runs that weren't added for it."]}}